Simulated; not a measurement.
{"formula": "Zn2HfO4", "space_group": "C2/m", "property": "large polarons", "method": {"name": "r²SCAN, by Fröhlich's model and Feynman's solution of it, from the band masses, the Born charges and the vibrations at Γ", "program": "dft", "known_error": "In our tests on six simple semiconductors and halides, the electrons' coupling lay within 20% of the value that follows from measurements in five (listed by Devreese, arXiv:cond-mat/0004497) and was half of it in CuCl (whose measured phonon we took from memory), and holes, edges of d or f bands and compounds of Pb, Bi or Po weren't tested."}, "notes": ["Spin–orbit coupling is left out. Where an edge is made of the levels of Hf, other than s levels, it can change that carrier's mass severalfold, and the other values change with the mass.", "Masses are in electron masses, at the polar phonons' energy from each band edge, and α is the Fröhlich coupling. The model leaves out short-range forces, which can trap a carrier whatever its α.", "The remaining notes are on the crystal's structure and ground state.", "The gap in r²SCAN is typically 20 to 30% too narrow, by our tests."], "structure": {"cell": {"a": 11.036, "b": 3.248, "c": 5.208, "beta": 107.43}, "sites": [["Zn", "4i", 0.3345, 0, 0.4068], ["Hf", "2a", 0, 0, 0], ["O", "4i", 0.1448, 0, 0.3671], ["O", "4i", 0.4151, 0, 0.1344]], "relaxed_in": "r²SCAN", "starting_structure": "a calculated one from the Alexandria database"}, "values": {"electron_frohlich_coupling": 1.65, "electron_polaron_binding_meV": 114, "electron_polaron_mass_m_e": 0.51, "hole_frohlich_coupling": 3.25, "hole_polaron_binding_meV": 230, "hole_polaron_mass_m_e": 3.5, "mean_longitudinal_polar_phonon_meV": 67}, "ground_state": {"method": "r²SCAN", "program": "dft", "energy_above_hull_meV_per_atom": 68, "magnetic_order": "none"}, "notes_on_the_results": {"notes": ["ε∞ is 3.90 and ε₀ is 15.4, and 1/ε∞ − 1/ε₀, as a mean over directions, is 0.188. The longitudinal polar modes that screen most lie between 43 and 86 meV.", "Electrons, at Γ: the conductivity mass is 0.38, and α uses ⟨√m⟩² = 0.37. Summed over the polar modes, α is 1.65, and with a mean phonon of 67 meV the length √(ħ/2mω) is 12.4 Å. The polaron is bound by 114 meV, and its mass is 0.51.", "Holes, at Γ: the conductivity mass is 1.7, and α uses ⟨√m⟩² = 1.4. Summed over the polar modes, α is 3.25, and with a mean phonon of 68 meV the length √(ħ/2mω) is 6.2 Å. The polaron is bound by 230 meV, and its mass is 3.5.", "Each band within 0.12 eV of an edge is calculated out to 0.4 Å⁻¹ from it, and interpolated smoothly between the calculated directions. The conductivity mass is from the carriers' mean squared speed in those bands, by Boltzmann's weights. Their kT is set to two fifths of the phonons' energy, so that a parabolic band's current would be carried at that energy.", "For the coupling and the range of masses, a band is taken as a parabola in each direction, which understates α and the polaron's mass where it flattens further out. Where it doesn't reach the phonons' energy, the parabola is fitted where it comes nearest to that, and is rough. In the coupling, a split-off band counts by its Boltzmann factor at 300 K, or is left out if it's over 0.04 eV away and flat in some direction. A polaron's mass is the conductivity mass times the factor that Feynman's whole solution gives for the ellipsoid that best fits its band."]}, "run_times": {"this_property": ["r²SCAN DFPT Γ-point phonons, permittivity and Born charges with their ground state (7 atoms, 120 k-points, further k-points of its own for the field's response): 26 s on 4 vCPUs (AMD EPYC 9R45).", "r²SCAN single point with band energies, 2 runs (7 atoms, 120 k-points): 7 s (bands at 8 k-points) and 16 s (bands at 105 k-points) on 4 vCPUs (Intel Xeon).", "Together these used 3.3 vCPU-minutes."]}}